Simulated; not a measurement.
{"formula": "La2Zr2O7", "space_group": "Fd-3m", "property": "relaxed structure and ground state", "method": {"name": "rVV10", "program": "VASP 6.6.1", "in_general": "The crystal is relaxed with density functional theory in VASP, a plane-wave PAW code, using rVV10, a nonlocal van der Waals functional, with spin. DFT starts from a learned potential's guess (PET-MAD or PET-OMat) where that lies near the starting structure, and from the starting structure too where the guess goes far. A few collinear magnetic orders are tried wherever a moment survives, and the relaxation keeps the starting symmetry unless such an order lowers it. All this is at 0 K, for perfectly ordered crystals, without zero-point energy, spin–orbit coupling or a Hubbard U. VASP gives the energies, forces and stresses, and our own optimiser moves the atoms and the cell, with the stress corrected for the finite cutoff."}, "values": {"volume_Å3_per_atom": 14.74, "density_g_per_cm3": 5.86, "formation_energy_eV_per_atom": -3.73, "band_gap_eV": 3.87, "least_direct_gap_eV": 3.87, "magnetic_order": "none"}, "structure": {"origin_choice": 2, "cell": {"a": 10.905}, "sites": [["La", "16c", 0, 0, 0], ["Zr", "16d", 0.5, 0.5, 0.5], ["O", "8a", 0.125, 0.125, 0.125], ["O", "48f", 0.4182, 0.125, 0.125]], "relaxed_in": "rVV10", "starting_structure": "a measured one from the Crystallography Open Database", "before_relaxation": {"space_group": "Fd-3m", "origin_choice": 2, "cell": {"a": 10.786}, "sites": [["La", "16c", 0, 0, 0], ["Zr", "16d", 0.5, 0.5, 0.5], ["O", "8a", 0.125, 0.125, 0.125], ["O", "48f", 0.42, 0.125, 0.125]]}}, "measured": ["Measured at an unlisted temperature: a = 10.786 Å (Deiseroth and Müller-Buschbaum, Zeitschrift für anorganische und allgemeine Chemie, 1970; COD 2002248). The relaxed volume is 3.4% larger. In the measured cell, the relaxed fractional coordinates put every atom within 0.02 Å of its measured place."], "notes_on_the_results": {"notes": ["Relaxed La₂Zr₂O₇: space group Fd-3m, 22 atoms in the primitive cell, 14.74 Å³ per atom, 5.86 g/cm³", "Neighbours: La has 8 O (2 at 2.36 and 6 at 2.66 Å, the nearest two 180° apart). Zr has 6 O at 2.12 Å [ZrO₆ octahedron, angles 83 to 97°]. O1 has 4 La at 2.36 Å. O2 has 2 Zr at 2.12 Å (130° apart) and 2 La at 2.66 Å. The shortest La–La distance is 3.86 Å, La–Zr 3.86 Å and Zr–Zr 3.86 Å.", "Formation energy: −3.730 eV per atom, from double hcp La (space group P6_3/mmc), hcp Zr (space group P6_3/mmc) and O₂ molecules.", "Magnetism: no moments survive from a start with parallel spins.", "Band gap (rVV10): 3.87 eV, direct, at Γ."]}, "run_times": {"this_calculation": ["VASP, rVV10 single point, 2 runs (22 atoms): 2.1 min (16 k-points, spin-polarised, light settings) and 2.2 min (4×4×4 k-mesh) on 32 vCPUs (AMD EPYC).", "The learned potential PET-OMat, finite-difference Hessian to precondition DFT's relaxation (22 atoms): 13 s on 4 vCPUs (AMD EPYC).", "VASP, rVV10 relaxation (22 atoms, 16 k-points, 3 steps): 2.5 min on 32 vCPUs (AMD EPYC).", "VASP, rVV10 single point with band energies (22 atoms, 3×3×3 k-mesh, bands at 25 k-points): 5.8 min on 32 vCPUs (AMD EPYC).", "Together these used 6.7 vCPU-hours."]}}